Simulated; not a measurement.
{"formula": "BeGeAsP", "space_group": "I2_12_12_1", "property": "Bader charges", "method": {"name": "r²SCAN, with Bader's analysis of the density", "program": "our DFT code", "known_error": "In our tests on over 100 crystals, our DFT code's and VASP's mean charges of an element differed by 0.01 e in the median, and by about 0.3 e at most, in perchlorates, where our DFT code's match a calculation with all the electrons."}, "notes": ["A Bader charge is not an oxidation state: in a salt it's usually smaller, and in an alloy it also counts how the atoms share the space.", "Our own script averages the atoms' charges, and gives any maximum of the density on a bond between two like atoms of a non-metal or metalloid to those atoms."], "structure": {"cell": {"a": 5.284, "b": 5.297, "c": 10.628}, "sites": [["Be", "4c", 0, 0.25, 0.1184], ["Ge", "4c", 0, 0.25, 0.6221], ["As", "4a", 0.2182, 0, 0.25], ["P", "4b", 0.25, 0.4777, 0]], "relaxed_in": "r²SCAN", "starting_structure": "a calculated one from the Open Quantum Materials Database"}, "values": {"mean_charges_e": {"Be": 1.59, "Ge": 0.63, "As": -1.01, "P": -1.2}, "mean_basin_volumes_Å3": {"Be": 2.5, "Ge": 17.4, "As": 27.8, "P": 26.8}}, "ground_state": {"method": "r²SCAN", "program": "our DFT code", "energy_above_hull_meV_per_atom": 8, "magnetic_order": "none"}, "notes_on_the_results": {"notes": ["The remaining notes are on the crystal's structure and ground state.", "At its size, the gap in r²SCAN is typically 20 to 40% too narrow, by our tests, and can be under half the real one."]}, "run_times": {"this_property": ["Our DFT code, r²SCAN single point with Bader charges (8 atoms, 245 k-points): 22 s on 4 vCPUs (AMD EPYC)."]}}